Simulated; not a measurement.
{"formula": "La4Ag2Au3", "space_group": "C2/m", "property": "plasma frequency and Fermi velocity", "method": {"name": "r²SCAN", "program": "The DFT code and BoltzTraP2 26.3.1", "known_error": "In our tests on 28 metals, its plasma frequencies missed the measured ones by 13% in the median and were mostly too high, most of all in the magnets Fe and FeSn, at 1.7 and 2.6 times the measured."}, "notes": ["BoltzTraP2 interpolated the bands from 1876 irreducible k-points. The sums over the Fermi surface are at 300 K, without spin–orbit coupling. The plasma frequency is Drude's, unscreened. All electrons are taken to have one mean free path λ, which isn't calculated. Correlations that make electrons heavier are left out."], "values": {"plasma_frequency_eV": 2.6, "rms_fermi_velocity_1e5_m_per_s": 2.87, "resistivity_times_mean_free_path_1e-16_ohm_m2": 22.8, "lowest_plasma_frequency_eV": 2.39, "highest_plasma_frequency_eV": 2.85, "resistivity_times_mean_free_path_along_best_axis_1e-16_ohm_m2": 19.6, "resistivity_times_mean_free_path_along_worst_axis_1e-16_ohm_m2": 26.7}, "structure": {"cell": {"a": 10.715, "b": 4.933, "c": 9.051, "beta": 98.46}, "sites": [["La", "4i", 0.0822, 0, 0.3443], ["La", "4i", 0.3448, 0, 0.0785], ["Ag", "4i", 0.232, 0, 0.7066], ["Au", "2a", 0, 0, 0], ["Au", "4i", 0.3781, 0, 0.4198]], "relaxed_in": "r²SCAN", "starting_structure": "a calculated one from the Alexandria database"}, "ground_state": {"method": "r²SCAN", "program": "dft", "energy_above_hull_meV_per_atom": 98, "magnetic_order": "none"}, "notes_on_the_results": {"notes": ["The plasma frequency is 2.85 eV along b, 2.53 at 8° from a and 2.39 at 8° from the normal to the ab plane, with a root mean square of 2.60. On their own k-mesh, these sums have 0.83 states per eV and atom at the Fermi level.", "The resistivity times λ is 19.6 × 10⁻¹⁶ Ω m² along b, 23.1 at 2° from a and 26.7 at 2° from the normal to the ab plane, with a harmonic mean of 22.8."]}, "run_times": {"this_property": ["r²SCAN single point with band energies, 8 runs (9 atoms, 200 k-points): from 13 s (bands at 86 k-points) to 64 s (bands at 320 k-points) on 16 vCPUs, summing to 4.1 min.", "BoltzTraP2, band interpolation and Boltzmann transport, 4 runs (9 atoms, 6 bands): from 2 s (86 irreducible k-points) to 18 s (1,876 irreducible k-points) on 4 vCPUs (AMD EPYC), summing to 27 s.", "Together these used 67 vCPU-minutes."]}}